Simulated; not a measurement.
{"fragment": "I2", "formula": "I2", "face": "PtSi(011)", "about": "Part of a network of reactions for the thermal atomic layer deposition of PtSi on itself. The slab was cut from the crystal at rev-vdW-DF2's lattice (a = 5.657, b = 3.626, c = 5.967 Å), and is 8.2 Å thick, with its lowest 50% of atoms held and Si outermost. In rev-vdW-DF2 it had the lowest surface energy of 37 endings of 9 low-index faces that aren't polar, each in its smallest cell, at chemical potentials midway between those of the film's equilibria with its two neighbouring solids. In rev-vdW-DF2's tests of this slab with Cl, CO and an adatom, a finer k-mesh than the energies' moved an energy of adsorption by up to 0.02 eV (1.4%), and more held layers by 0.11 eV (9.7%), where the percentages are of those energies' mean size.", "method": "Plane-wave PAW DFT. rev-vdW-DF2 made the structures and vibrations, from starts that learned potentials proposed, and r²SCAN+rVV10, optB88-vdW and RPBE are single points on those structures. optB88-vdW is close kin to rev-vdW-DF2, so their agreement shows little, and RPBE has no dispersion, so it binds large fragments too weakly. A star marks what is adsorbed. Each fragment is alone in its cell on a clean face, where a film that grows is crowded and rough. Energies are electronic, with no zero-point energy unless they say so. The slab is Pt48Si48, with its lowest 48 atoms held, in a cell of 1.58 nm² by 27.5 Å, with a dipole correction. Its k-mesh is 2×2 shifted for structures and 2×2 shifted for energies, which are extrapolated from a Gaussian smearing of 0.2 eV. Each energy had a search for lower electronic states. rev-vdW-DF2's also tested for a magnet, and the other methods have spin only where it found one. Free molecules and solids were relaxed in rev-vdW-DF2 too, in cells and meshes of their own, and each method has one cutoff for them and the slab. Atoms count as bonded within 1.22 times the sum of their covalent radii plus 0.1 Å, and hollows of different stacking aren't told apart. Wavenumbers are with the slab held still, so by the reduced mass the stretch of a bond to one of its atoms is too low, by up to about half where that atom is much the lighter.", "search": "The learned potential PET-MAD relaxed 40 starts, which were made by docking it at random sites. It then tried 16 changes to the lowest. Another learned potential relaxed 48 more starts. DFT relaxed 4 of the proposed structures.", "known_errors": ["Against 9 binding energies of H, O and small molecules on Ru, Rh and Ir, derived from measurements, the mean absolute error was 0.33 eV (29% of the mean size) in rev-vdW-DF2, 0.49 (43%) in r²SCAN+rVV10, 0.33 (29%) in optB88-vdW and 0.29 (25%) in RPBE. In rev-vdW-DF2, all of them were too strong. RPBE's error is mostly that of NH₃ and two alkanes, which it binds too weakly or not at all. In rev-vdW-DF2, 7 differences between them of over 0.2 eV (0.61 on average) were 25% off, and 100% had the right sign. So rev-vdW-DF2 missed our pass mark (0.2 eV and 25%, with differences under 50% off and 85% right in sign). Trends between faces are barely tested. No measured case had a halogen, a precursor or a large ligand, or was on Mo or a compound.", "A random 75 early fragments were searched again, about three times as hard and from another seed. In rev-vdW-DF2 that found a state over 0.1 eV lower (3% of a mean formation energy) in 6 of them, by at most 0.8 eV. The larger ones among them had had about 50 to 65 starts on PET-MAD, where later ones have 112."], "first_starts_that_became_something_else_on_PET-MAD": {"2 I*": 30}, "outcome": "No minimum was found in which it stays whole. In rev-vdW-DF2 the lowest of its starts relaxed to 2 I*.", "run_times": ["a search for a fragment's poses with the learned potential PET-MAD (98 atoms): 161 s on 16 vCPUs (AMD EPYC).", "relaxations with a learned potential, and not DFT (98 atoms): 7 s on one shared H100.", "rev-vdW-DF2 relaxation of a slab, 5 runs (96 to 98 atoms): 43 to 473 s each on 16 vCPUs (AMD EPYC, Intel Xeon).", "rev-vdW-DF2 single point on a slab, with a search for lower electronic states, 2 runs (96 atoms): 36 to 480 s each on 16 vCPUs (AMD EPYC, Intel Xeon).", "r²SCAN+rVV10 single point on a slab, with a search for lower electronic states (96 atoms): 139 s on 16 vCPUs (AMD EPYC).", "optB88-vdW single point on a slab, with a search for lower electronic states (96 atoms): 39 s on 16 vCPUs (AMD EPYC).", "RPBE single point on a slab, with a search for lower electronic states (96 atoms): 25 s on 16 vCPUs (AMD EPYC)."]}